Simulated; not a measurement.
{"formula": "K2CoI4", "space_group": "P2_1/m", "property": "effective masses", "method": {"name": "r²SCAN+U+rVV10 without spin–orbit coupling or phonons, as the bare bands' conductivity masses, averaged over each edge's carriers at 300 K", "program": "The DFT code and BoltzTraP2 26.3.1"}, "notes": ["A carrier's mass is the harmonic mean over directions.", "The distance to the next band is the least at one k-point, among the states within 0.1 eV of the edge.", "The masses are averaged over magnetic domains.", "Spin–orbit coupling on its heavy atoms can change the masses markedly.", "The moments are held in their order, which a real crystal may have lost at 300 K. Another order, even of nearly the same energy, can halve or double a heavy mass.", "Values are capped at 50 mₑ. A heavier mass is only rough, and the interpolation's noise can make it far too light.", "These masses can depend strongly on the U, and with the same U two codes differed by a quarter in one of our tests. Real carriers in such a crystal may hop as small polarons, which are left out.", "The remaining notes are on the crystal's structure and ground state.", "In our tests on five chlorides and bromides, the gap in r²SCAN with a U was up to 1.5 eV too narrow.", "With spin–orbit coupling a gap in r²SCAN+U+rVV10 is usually too narrow, so it needn't be nearer the real one than the gap without.", "r²SCAN+U+rVV10 can choose the wrong magnetic order, or give one to a crystal that really has none."], "caution": "Some of these results are doubtful; see the notes after them.", "structure": {"cell": {"a": 7.754, "b": 7.987, "c": 9.463, "beta": 108.01}, "sites": [["K", "2e", 0.2246, 0.25, 0.0544], ["K", "2e", 0.2591, 0.25, 0.5669], ["Co", "2e", 0.7804, 0.25, 0.1994], ["I", "2e", 0.5863, 0.25, 0.3808], ["I", "2e", 0.5963, 0.25, 0.9171], ["I", "4f", -0.0031, 0.0036, 0.7413]], "relaxed_in": "r²SCAN+U+rVV10 (U = 2.3 eV on Co)", "starting_structure": "a calculated one from the Materials Project"}, "values": {"electron_mass_mₑ": 18, "electron_masses_by_direction_mₑ": {"along c": 6.6, "along b": "over 50", "normal to the bc plane": "over 50"}, "electron_density_of_states_mass_mₑ": 13, "effective_density_of_conduction_states_at_300_K_per_cm3": 1.1e+21, "distance_to_the_next_conduction_band_of_its_spin_eV": 0.0, "hole_mass_mₑ": 2.6, "hole_masses_by_direction_mₑ": {"along b": 1.3, "at 4° from the normal to the bc plane": 3.5, "at 4° from c": 8.4}, "hole_density_of_states_mass_mₑ": 3.3, "effective_density_of_valence_states_at_300_K_per_cm3": 1.5e+20, "distance_to_the_next_valence_band_of_its_spin_eV": 0.02}, "ground_state": {"method": "r²SCAN+U+rVV10", "program": "dft", "energy_above_hull_meV_per_atom": 0, "magnetic_order": "antiferromagnetic"}, "notes_on_the_results": {"notes": ["Electrons: 6.58 mₑ along c, 110 along b and 130 normal to the bc plane, with a harmonic mean of 17.7. Their density-of-states mass, with all bands and valleys, is 12.6 mₑ. At the edge's own wavevector, the next band of its spin lies 0.01 eV higher. Among the states within 0.1 eV of the edge, that vertical distance falls to zero.", "The magnetic cell is twice as large as the crystal's primitive cell. That folds the bands, so the next band can be the same one, brought from another wavevector.", "The remaining notes are on the crystal's structure and ground state.", "The ground state's band edges weren't searched for again with spin–orbit coupling, so its gap with that may be too wide."], "on_the_method": {"known_error": "We have no test on magnets or on bands as narrow as its electrons', whose masses depend strongly on the functional and the U, and whose real carriers often hop as small polarons."}}, "run_times": {"this_property": ["r²SCAN+U+rVV10 single point with band energies, 5 runs (28 atoms, 36 k-points, spin-polarised): from 45 s (bands at 26 k-points) to 9.4 min (bands at 320 k-points) on 16 vCPUs, summing to 26 min.", "BoltzTraP2, band interpolation and Boltzmann transport (28 atoms, 34 bands, 466 irreducible k-points): 6 s on 4 vCPUs (Intel Xeon).", "Together these used 6.8 vCPU-hours."]}}